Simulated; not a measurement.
{"material": "amorphous SiO₂/largely crystalline HfO₂ with an oxide layer of Po", "family": "dipole layers between amorphous silica and largely crystalline hafnia", "design": {"dopant": "Po", "codopant": null, "share": 50}, "added_cations_1e14_per_cm2": {"Po": 7.26}, "method": "Learned potentials made this structure. NEP89 quenched the two films, and PET-MAD relaxed them, and then, with every mass set to 25 u, melted the middle of the stack at 5000 K, held it at 3200 K for 4.5 ps, cooled it to 1400 K in 9 ps and then to 100 K, and relaxed it. r²SCAN at 500 eV (PAW, Γ point, dipole correction) then relaxed it for up to 12 steps, towards 0.12 eV/Å. Atoms tagged 0 stayed where the potentials put them, and those tagged 2 moved as one body. The undoped stacks' and crystalline oxides' values were calculated beforehand in the DFT code, with the same PAW files. A threshold shift is the vacuum step of a blank, which is the same stack with a layer of HfO₂, less this stack's.", "check_against_measurements": "This method missed its check: for six elements, differences between mean shifts were 0.32 V off, where 0.25 was allowed and predicting no change gives 0.44. That supports a large change's direction, and not its size. The other quantities are unchecked. No measured shift was compared for Po.", "limits": "There is no silicon channel, gate metal or fixed charge, and the layer was put at the interface by hand. The potentials have no explicit long-range electrostatics. PET-MAD's energies favour large dipoles more than r²SCAN's do, so it probably exaggerates differences between layers. The slab's free faces can set its gap. The melt's height is fixed by an assumed volume for each oxide, which the added thickness mostly repeats.", "note": "This is one small glass. Its step scatters from glass to glass by 0.6 to 1.2 V, depending on the layer, so only the mean of many is a prediction. A state's shares are as the DFT code divides it among the atoms, and another division would give other shares.", "zero_of_the_shifts": "The blank only adds HfO₂ to HfO₂, which should shift nothing, yet its vacuum step lies 0.26 ± 0.05 V from that of the stack with no layer, for an unknown cause. So the zero of these shifts is unsure by about that much, and those from the blank were mostly more negative than the measured ones.", "threshold_shift_of_all_cells_V": {"mean": -0.785, "standard_error": 0.059, "cells": 126, "mean_from_the_stack_with_no_layer": -0.517}, "r2SCAN": {"vacuum_step_hafnia_less_silica_eV": -0.086, "slab_gap_eV": 0.472, "highest_filled_state_shares": {"Si": 0.02, "O": 0.35, "Hf": 0.0, "Po": 0.63}, "lowest_empty_state_shares": {"Si": 0.01, "O": 0.46, "Hf": 0.02, "Po": 0.51}, "threshold_shift_V": -1.747, "largest_force_left_eV_per_angstrom": 0.523, "dopants": {"Po": {"effective_coordination_number": 3.23, "oxygen_bond_angstrom": 2.076, "share_of_its_oxygens_on_Si": 0.46, "share_of_its_oxygens_on_Hf": 0.5}}, "Si_O_Si_bridges": 40, "oxygens_on_one_Si": 18, "O_O_bonds": 1}, "structure_from_the_learned_potentials": {"cell_angstrom": [10.5, 10.5, 30.0], "elements": "Si O O O O Si O Si O O O O O O O O Si O O O O Si Si O Si Si Si Si O O O O O O O O O Si O O O Si Si O O O Si O Si Si Si Si O O Si O O O O O O O Si Si O O Si Si O Si O O Hf O O O Hf O O Hf O Hf Hf Hf O O O Hf Hf Hf O O O O O O O O O O O Hf O Hf Hf O O O Hf Hf O Hf O Hf O O O O O Hf Hf O O O O O Hf O O O O Hf Hf O Hf O O O O O O O Hf Hf O Po Po O O Po Po O O O O O O O Po O O Po O O Po O O Po", "tags": "111110011001101000000000011101110111111111001001100110110110101100000001212111111121211212121212122122221121111111212222212221112212211122221222111111111111111111111111", "positions_angstrom": [[0.264, 6.694, 13.233], [5.341, 4.159, 11.649], [10.071, 0.203, 12.069], [6.803, 6.985, 17.054], [4.032, 10.391, 10.572], [8.188, 0.898, 6.998], [1.486, 5.811, 5.349], [2.682, 9.72, 11.15], [9.304, 5.378, 16.338], [5.612, 6.841, 7.346], [10.018, 4.666, 8.608], [9.947, 2.852, 12.074], [1.03, 8.841, 16.858], [2.063, 1.444, 7.969], [8.842, 9.056, 10.483], [3.98, 1.221, 6.02], [5.26, 0.381, 6.591], [0.76, 6.857, 7.664], [5.217, 0.581, 8.192], [10.128, 4.132, 6.102], [8.543, 2.496, 7.325], [6.962, 6.324, 8.144], [1.515, 7.2, 6.258], [6.756, 0.891, 6.186], [4.861, 9.972, 9.3], [2.417, 6.524, 11.1], [0.237, 1.57, 11.484], [5.995, 2.811, 12.43], [9.312, 0.175, 6.024], [6.28, 2.346, 14.007], [3.933, 6.056, 10.801], [1.478, 5.851, 9.957], [3.102, 7.544, 6.472], [8.054, 9.055, 13.002], [2.914, 1.915, 14.437], [2.574, 8.131, 11.179], [6.274, 9.398, 9.945], [6.858, 1.7, 15.393], [1.551, 10.243, 10.139], [0.072, 1.649, 9.821], [6.367, 5.594, 9.537], [4.572, 4.416, 17.489], [1.259, 4.335, 6.063], [4.125, 8.691, 8.607], [10.388, 8.042, 12.374], [7.865, 5.227, 7.279], [2.407, 1.551, 6.339], [6.821, 1.856, 11.3], [6.135, 6.357, 15.755], [0.943, 5.465, 8.486], [9.067, 4.085, 7.357], [7.759, 9.164, 9.302], [4.828, 5.404, 16.152], [0.387, 9.993, 7.888], [9.359, 9.246, 11.999], [9.608, 5.555, 13.105], [1.448, 0.438, 5.643], [6.681, 8.282, 19.306], [4.473, 1.981, 12.362], [7.754, 7.709, 8.577], [1.773, 1.896, 11.981], [8.077, 10.421, 8.343], [5.48, 5.591, 10.945], [3.075, 1.413, 12.868], [0.643, 8.482, 5.706], [5.111, 9.277, 6.267], [0.287, 9.986, 6.265], [4.492, 8.036, 7.15], [2.027, 2.975, 5.605], [0.948, 0.635, 8.889], [1.867, 4.512, 7.566], [0.569, 7.021, 14.78], [8.395, 9.722, 23.112], [0.862, 3.663, 19.662], [4.514, 9.715, 24.599], [4.023, 0.6, 18.772], [7.186, 2.981, 18.493], [8.141, 0.726, 15.178], [3.128, 3.542, 16.566], [2.277, 9.968, 19.3], [8.977, 8.72, 16.122], [4.931, 8.173, 20.581], [0.561, 0.96, 24.209], [9.427, 0.864, 20.23], [7.28, 0.973, 22.829], [8.529, 6.263, 20.951], [1.685, 6.13, 12.52], [5.812, 0.968, 24.223], [10.189, 7.083, 16.865], [3.152, 6.206, 23.118], [3.246, 9.787, 20.994], [1.706, 9.708, 24.637], [5.856, 6.249, 20.49], [4.515, 6.209, 24.6], [3.601, 4.947, 18.721], [1.707, 6.205, 24.637], [8.824, 9.604, 20.996], [6.96, 6.221, 24.651], [1.71, 2.706, 24.636], [0.572, 6.14, 20.587], [4.565, 4.465, 22.635], [0.563, 7.958, 24.214], [4.561, 0.963, 22.637], [0.562, 4.458, 24.213], [2.18, 6.559, 19.355], [7.485, 3.891, 12.686], [4.518, 2.717, 24.592], [3.376, 10.081, 16.173], [7.288, 6.29, 19.017], [9.831, 7.858, 20.472], [0.702, 10.174, 14.544], [5.023, 1.158, 20.525], [0.594, 3.539, 15.012], [9.773, 4.528, 20.568], [9.808, 0.972, 22.625], [6.048, 4.804, 18.316], [9.812, 7.967, 22.63], [4.565, 7.958, 22.64], [9.765, 9.722, 24.583], [5.811, 4.468, 24.225], [8.398, 6.221, 23.118], [3.342, 6.137, 21.02], [7.283, 7.97, 22.832], [6.961, 2.719, 24.645], [6.957, 9.719, 24.642], [0.801, 0.547, 20.04], [4.646, 4.489, 20.535], [5.787, 9.898, 20.954], [2.034, 0.958, 22.821], [9.766, 6.216, 24.591], [8.825, 2.691, 20.978], [8.396, 2.722, 23.114], [3.151, 9.709, 23.12], [6.882, 0.961, 19.035], [3.799, 1.39, 16.914], [1.06, 8.357, 19.573], [9.809, 4.47, 22.629], [2.038, 7.956, 22.828], [7.282, 4.475, 22.834], [2.034, 4.457, 22.823], [9.356, 2.094, 18.336], [9.768, 2.718, 24.585], [5.814, 7.965, 24.227], [3.15, 2.71, 23.115], [5.652, 0.896, 16.098], [2.154, 8.89, 15.13], [2.458, 3.979, 14.67], [5.064, 2.84, 17.695], [3.558, 8.091, 19.051], [8.708, 4.289, 14.778], [7.113, 9.678, 17.883], [8.44, 4.524, 19.014], [7.505, 2.664, 10.305], [9.043, 10.03, 18.442], [6.074, 2.977, 20.282], [3.619, 2.729, 20.984], [1.246, 6.124, 17.635], [1.741, 1.364, 17.596], [0.59, 3.088, 17.769], [2.852, 10.259, 12.71], [6.323, 6.685, 11.868], [8.711, 4.172, 11.154], [7.085, 5.56, 14.721], [7.399, 2.954, 16.354], [6.132, 8.401, 12.94], [5.573, 7.603, 14.74], [9.158, 7.216, 18.615], [9.92, 10.494, 16.229]]}, "structure_after_r2SCAN": {"cell_angstrom": [10.5, 10.5, 30.0], "elements": "Si O O O O Si O Si O O O O O O O O Si O O O O Si Si O Si Si Si Si O O O O O O O O O Si O O O Si Si O O O Si O Si Si Si Si O O Si O O O O O O O Si Si O O Si Si O Si O O Hf O O O Hf O O Hf O Hf Hf Hf O O O Hf Hf Hf O O O O O O O O O O O Hf O Hf Hf O O O Hf Hf O Hf O Hf O O O O O Hf Hf O O O O O Hf O O O O Hf Hf O Hf O O O O O O O Hf Hf O Po Po O O Po Po O O O O O O O Po O O Po O O Po O O Po", "tags": "111110011001101000000000011101110111111111001001100110110110101100000001212111111121211212121212122122221121111111212222212221112212211122221222111111111111111111111111", "positions_angstrom": [[0.056, 6.784, 13.146], [5.162, 4.284, 11.58], [10.121, 0.376, 11.957], [6.24, 7.017, 16.857], [4.015, 10.411, 10.554], [8.188, 0.898, 6.998], [1.486, 5.811, 5.349], [2.664, 9.784, 11.158], [8.795, 5.567, 16.131], [5.612, 6.841, 7.346], [10.018, 4.666, 8.608], [9.856, 3.047, 11.882], [0.757, 8.851, 16.773], [2.063, 1.444, 7.969], [8.949, 9.1, 10.386], [3.98, 1.221, 6.02], [5.26, 0.381, 6.591], [0.76, 6.857, 7.664], [5.217, 0.581, 8.192], [10.128, 4.132, 6.102], [8.543, 2.496, 7.325], [6.962, 6.324, 8.144], [1.515, 7.2, 6.258], [6.756, 0.891, 6.186], [4.861, 9.972, 9.3], [2.332, 6.607, 11.1], [0.172, 1.756, 11.354], [5.839, 2.938, 12.257], [9.312, 0.175, 6.024], [6.231, 2.491, 13.828], [3.832, 6.169, 10.731], [1.415, 5.886, 9.954], [3.102, 7.544, 6.472], [7.955, 9.631, 12.754], [2.709, 2.126, 14.31], [2.45, 8.209, 11.231], [6.276, 9.412, 9.894], [6.491, 1.791, 15.271], [1.557, 10.293, 10.119], [0.052, 1.722, 9.697], [6.329, 5.6, 9.502], [4.074, 4.437, 17.394], [1.259, 4.335, 6.063], [4.125, 8.691, 8.607], [10.254, 8.208, 12.424], [7.865, 5.227, 7.279], [2.407, 1.551, 6.339], [6.69, 2.061, 11.077], [5.429, 6.435, 15.596], [0.943, 5.465, 8.486], [9.067, 4.085, 7.357], [7.763, 9.169, 9.314], [4.232, 5.378, 16.065], [0.387, 9.993, 7.888], [9.291, 9.464, 11.941], [9.372, 5.674, 12.968], [1.448, 0.438, 5.643], [6.241, 8.435, 19.068], [4.372, 2.067, 12.274], [7.754, 7.709, 8.577], [1.701, 2.132, 11.842], [8.077, 10.421, 8.343], [5.398, 5.739, 10.914], [2.943, 1.577, 12.758], [0.643, 8.482, 5.706], [5.111, 9.277, 6.267], [0.287, 9.986, 6.265], [4.492, 8.036, 7.15], [2.027, 2.975, 5.605], [0.948, 0.635, 8.889], [1.867, 4.512, 7.566], [0.398, 6.957, 14.722], [7.923, 9.86, 22.902], [0.378, 3.69, 19.523], [4.042, 9.853, 24.389], [3.554, 0.712, 18.588], [6.759, 3.079, 18.378], [7.701, 0.715, 15.318], [2.605, 3.586, 16.521], [1.836, 10.027, 19.03], [8.717, 8.738, 15.865], [4.485, 8.311, 20.373], [0.088, 1.098, 24.0], [9.013, 0.98, 20.04], [6.808, 1.111, 22.619], [8.066, 6.394, 20.743], [1.495, 6.199, 12.464], [5.339, 1.106, 24.013], [9.83, 7.139, 16.699], [2.68, 6.344, 22.908], [2.793, 9.904, 20.761], [1.233, 9.846, 24.427], [5.403, 6.399, 20.273], [4.042, 6.348, 24.39], [3.11, 4.984, 18.614], [1.234, 6.343, 24.427], [8.365, 9.734, 20.771], [6.487, 6.36, 24.441], [1.237, 2.845, 24.426], [0.102, 6.243, 20.389], [4.092, 4.603, 22.425], [0.09, 8.097, 24.004], [4.088, 1.101, 22.428], [0.089, 4.596, 24.003], [1.732, 6.646, 19.194], [7.346, 4.047, 12.514], [4.045, 2.855, 24.382], [3.039, 10.098, 16.183], [6.804, 6.423, 18.765], [9.361, 7.979, 20.264], [0.521, 10.207, 14.48], [4.521, 1.261, 20.341], [0.19, 3.534, 14.962], [9.304, 4.657, 20.365], [9.335, 1.11, 22.416], [5.547, 4.86, 18.226], [9.339, 8.105, 22.42], [4.092, 8.096, 22.43], [9.292, 9.86, 24.374], [5.339, 4.606, 24.015], [7.925, 6.359, 22.908], [2.897, 6.266, 20.826], [6.81, 8.108, 22.623], [6.488, 2.857, 24.435], [6.485, 9.857, 24.432], [0.367, 0.629, 19.792], [4.23, 4.604, 20.355], [5.342, 10.028, 20.762], [1.561, 1.096, 22.612], [9.293, 6.354, 24.381], [8.335, 2.813, 20.736], [7.923, 2.86, 22.904], [2.678, 9.847, 22.91], [6.468, 1.027, 18.788], [3.36, 1.482, 16.722], [0.609, 8.436, 19.4], [9.337, 4.608, 22.419], [1.566, 8.095, 22.618], [6.81, 4.613, 22.624], [1.562, 4.596, 22.613], [8.905, 2.19, 18.149], [9.296, 2.856, 24.376], [5.341, 8.103, 24.017], [2.678, 2.848, 22.905], [5.182, 1.056, 15.829], [1.95, 8.896, 15.065], [1.998, 4.107, 14.645], [4.631, 2.886, 17.552], [3.11, 8.178, 18.838], [8.081, 4.463, 14.642], [6.744, 9.814, 17.651], [7.999, 4.664, 18.782], [7.408, 2.897, 10.148], [8.673, 10.114, 18.202], [5.624, 3.042, 20.13], [3.16, 2.866, 20.781], [0.795, 6.065, 17.514], [1.248, 1.409, 17.353], [0.146, 3.154, 17.632], [2.7, 10.439, 12.663], [6.252, 6.809, 11.741], [8.609, 4.408, 11.074], [6.393, 5.507, 14.617], [6.99, 3.068, 16.228], [6.23, 8.342, 13.246], [4.639, 7.534, 14.704], [8.701, 7.338, 18.397], [9.619, 10.498, 16.054]]}, "run_times": ["melt and quench of 2 cells with the learned potential PET-MAD, 64 runs (168 atoms): 2,073 to 5,626 s each on 4 vCPUs (AMD EPYC, Intel Xeon).", "r²SCAN relaxation, 128 runs (168 atoms): 518 to 2,267 s each on 16 vCPUs (AMD EPYC, Intel Xeon).", "HSE06 single point, 4 runs (168 atoms): 678 to 897 s each on 16 vCPUs (AMD EPYC)."]}